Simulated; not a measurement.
{"formula": "C13H11ClN2O7", "space_group": "P-1", "property": "Bader charges", "method": {"name": "r²SCAN+rVV10, with Bader's analysis of the density", "program": "our DFT code", "known_error": "In our tests on over 100 crystals, our DFT code's and VASP's mean charges of an element differed by 0.01 e in the median, and by about 0.3 e at most, in perchlorates, where our DFT code's match a calculation with all the electrons."}, "notes": ["Sites are numbered by element in the order of the structure's list, and are given only where an element's atoms differ by 0.05 e or more.", "A Bader charge is not an oxidation state: in a salt it's usually smaller, and in an alloy it also counts how the atoms share the space.", "Our own script averages the atoms' charges, and gives any maximum of the density on a bond between two like atoms of a non-metal or metalloid to those atoms.", "The remaining notes are on the crystal's structure and ground state.", "In a crystal of molecules, the gap in r²SCAN+rVV10 was typically 35 to 45% narrower than by G₀W₀ in our tests."], "structure": {"cell": {"a": 7.755, "b": 7.858, "c": 12.554, "alpha": 105.5, "beta": 105.53, "gamma": 98.63}, "sites": [["C", "2i", 0.1191, 0.331, 0.3982], ["C", "2i", 0.1349, 0.7164, 0.2089], ["C", "2i", 0.1493, 0.4045, 0.2244], ["C", "2i", 0.1633, 0.8443, 0.1548], ["C", "2i", 0.1607, 0.369, 0.5175], ["C", "2i", 0.178, 0.5499, 0.1702], ["C", "2i", 0.1994, 0.4547, 0.353], ["C", "2i", 0.2433, 0.5145, 0.0756], ["C", "2i", 0.2731, 0.6481, 0.0261], ["C", "2i", 0.2759, 0.9538, 0.0165], ["C", "2i", 0.2883, 0.5298, 0.5896], ["C", "2i", 0.3266, 0.6162, 0.428], ["C", "2i", 0.3741, 0.6534, 0.5479], ["H", "2i", 0.0214, 0.2065, 0.3393], ["H", "2i", 0.0751, 0.7475, 0.2782], ["H", "2i", 0.0998, 0.2754, 0.5544], ["H", "2i", 0.1316, 0.9761, 0.1795], ["H", "2i", 0.1717, 0.032, 0.0159], ["H", "2i", 0.2748, 0.3856, 0.0415], ["H", "2i", 0.2756, 0.8925, 0.928], ["H", "2i", 0.3255, 0.6296, 0.9532], ["H", "2i", 0.3929, 0.7101, 0.3935], ["H", "2i", 0.4102, 0.0418, 0.0721], ["H", "2i", 0.4721, 0.7765, 0.6086], ["O", "2i", 0.0849, 0.2471, 0.1605], ["O", "2i", 0.105, 0.0769, 0.6693], ["O", "2i", 0.2099, 0.5237, 0.7528], ["O", "2i", 0.2963, 0.2264, 0.8658], ["O", "2i", 0.336, 0.9467, 0.7586], ["O", "2i", 0.4195, 0.2121, 0.7108], ["O", "2i", 0.4913, 0.6522, 0.7774], ["N", "2i", 0.2344, 0.8097, 0.0666], ["N", "2i", 0.3334, 0.5714, 0.7156], ["Cl", "2i", 0.2892, 0.1161, 0.7511]], "relaxed_in": "r²SCAN+rVV10", "starting_structure": "a measured one from the Crystallography Open Database"}, "values": {"mean_charges_e": {"C": 0.2, "H": 0.13, "O": -0.91, "N": -0.47, "Cl": 3.32}, "charges_of_unlike_sites_e": {"C1": -0.01, "C2": 0.04, "C3": 1.05, "C4": 0.47, "C5": 0.02, "C6": -0.02, "C7": -0.03, "C8": 0.05, "C9": 0.48, "C10": 0.28, "C11": 0.22, "C12": -0.02, "C13": 0.03, "H1": 0.14, "H2": 0.16, "H3": 0.14, "H4": 0.17, "H5": 0.09, "H6": 0.15, "H7": 0.11, "H8": 0.17, "H9": 0.11, "H10": 0.11, "H11": 0.12, "O1": -1.17, "O2": -1.06, "O3": -0.49, "O4": -1.06, "O5": -1.06, "O6": -1.07, "O7": -0.49, "N1": -1.33, "N2": 0.39}, "mean_basin_volumes_Å3": {"C": 9.9, "H": 5.6, "O": 16.3, "N": 8.7, "Cl": 5.4}}, "ground_state": {"method": "r²SCAN+rVV10", "program": "our DFT code", "energy_above_hull_meV_per_atom": 565, "magnetic_order": "none"}, "notes_on_the_results": {"notes": ["The basins leave out 5% of the cell, where the density is under 0.001 electrons per bohr³."]}, "run_times": {"this_property": ["Our DFT code, r²SCAN+rVV10 single point with Bader charges (68 atoms, 72 k-points): 34 s on 16 vCPUs (AMD EPYC)."]}}